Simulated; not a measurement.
{"formula": "Ba2YbUO6", "space_group": "P-1", "property": "Bader charges", "method": {"name": "r²SCAN+U (U = 1 eV on uranium), with Bader's analysis of the density", "program": "our DFT code", "known_error": "In our tests on over 100 crystals, our DFT code's and VASP's mean charges of an element differed by 0.01 e in the median, and by about 0.3 e at most, in perchlorates, where our DFT code's match a calculation with all the electrons."}, "notes": ["A Bader charge is not an oxidation state: in a salt it's usually smaller, and in an alloy it also counts how the atoms share the space.", "Our own script averages the atoms' charges, and gives any maximum of the density on a bond between two like atoms of a non-metal or metalloid to those atoms.", "The values leave out spin–orbit coupling.", "The remaining notes are on the crystal's structure and ground state.", "The crystal's structure is within 0.1 Å of space group C2/m.", "r²SCAN binds trivalent Yb too weakly, by about 0.6 eV for each Yb atom beyond its usual error, and divalent YbCl₂ by 0.4, in our tests against measurement. It also puts Yb's filled 4f levels too high, which narrows the gap of a compound of divalent Yb or closes it.", "The ground state's moments on uranium are the spins alone, without the orbital moments that spin–orbit coupling brings. The real moments on uranium, and their order, may be quite different, or they may vanish.", "An order of f orbitals can distort a crystal far more here than it really does.", "Beside the open 4f shell of trivalent Ce, Eu or Yb, the gap in r²SCAN+U usually opens at the 4f levels, and was 4 to 8 times too narrow in our tests on five oxides.", "r²SCAN+U can choose the wrong magnetic order, or give one to a crystal that really has none."], "caution": "Some of these results are doubtful; see the notes after them.", "structure": {"cell": {"a": 6.1, "b": 6.102, "c": 6.105, "alpha": 60.21, "beta": 60.24, "gamma": 60.63}, "sites": [["Ba", "2i", 0.2546, 0.2453, 0.2511], ["Yb", "1a", 0, 0, 0], ["U", "1h", 0.5, 0.5, 0.5], ["O", "2i", 0.189, 0.3193, 0.741], ["O", "2i", 0.2831, 0.7851, 0.7075], ["O", "2i", 0.296, 0.7761, 0.2118]], "relaxed_in": "r²SCAN+U (U = 1 eV on uranium)", "starting_structure": "a calculated one from the Alexandria database"}, "values": {"mean_charges_e": null}, "ground_state": {"method": "r²SCAN+U", "program": "our DFT code", "energy_above_hull_meV_per_atom": 0, "magnetic_order": "ferrimagnetic", "kind_of_order_is_decided_in_this_method": false}, "notes_on_the_results": {"notes": ["A run for this analysis departs from the ground state's: a moment differs by 1.87 μB. So one of the two isn't converged, or they are in different states. For that reason its figures, which follow, don't count as the crystal's values.", "Bader charges, in e, as each element's mean: Ba +1.57, Yb +2.14, U +2.76 and O −1.34.", "The atoms' regions have mean volumes, in Å³, of: Ba 23.6, Yb 12.0, U 14.9 and O 14.6.", "The remaining notes are on the crystal's structure and ground state.", "The crystal's relaxation began in space group I4/m with 10 atoms in the primitive cell, and didn't keep that symmetry.", "The magnetic order is undecided, since the runs disagree on how the lowest states rank.", "Against the structure on which the magnetic orders were first compared, the lowest one's relaxation shifts atoms by up to 0.30 Å."]}, "run_times": {"this_property": ["Our DFT code, r²SCAN+U single point with Bader charges (20 atoms, 108 k-points, spin-polarised): 5.6 min on 16 vCPUs (Intel Xeon)."]}}